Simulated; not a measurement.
{"formula": "AcFeCoB2", "space_group": "I-4m2", "property": "orbital make-up of the electronic states", "method": {"name": "r²SCAN, with Löwdin's projections of the states", "program": "our DFT code", "known_error": "In our tests on 61 crystals, our DFT code and VASP agreed within 0.05 eV on a centre and 1 point on a share nine times in ten, but another choice of orbitals often changes a share by 10 to 60% of itself, and typically moves a centre by 0.1 eV, or by 0.3 for an early metal's d and 0.7 for a metal's p."}, "notes": ["Our DFT code projects the states on free atoms' orbitals, made orthogonal by Löwdin's method, and our own script averages over energy, so counts and shares are approximate.", "A shell's centre is the mean energy of the middle 80% of its filled states, over all its element's atoms, and its marks are the means around their 10% and 90% points. Its count includes its share of the bonds, so a formally empty shell has one too.", "Energies are from the Fermi level, and states are counted down to −12 eV, or −17 for Ac 6d and B 2p. A shell may have gaps between its marks, so its centre is a mean and needn't be a level. Weight in a distant band can pull a mark far out, and the centre too.", "Densities of states are of both spins, and are converged to about 5%, except beside narrow peaks and in dips. Those at the Fermi level are averaged over about 0.1 eV, so beside a steep edge they take in its tail.", "The rest of the states lies in shells that aren't named, such as most elements' outer s, or in no orbital, as between the atoms. Most metals' empty p shells aren't projected on, so their neighbours' counts and shares take in part of that weight.", "The d shell of Ac is wide enough to take in part of the neighbours' states, so its weight in the filled states and at the Fermi level can be too high.", "The f shell of Ac is empty in the free atom, so its count is mixed in from other states, and its weight in the filled states and at the Fermi level depends much on the projection.", "The values leave out spin–orbit coupling.", "The remaining notes are on the crystal's structure and ground state.", "r²SCAN puts the magnetic metals Cr, Fe and Co too low in energy beside many of their compounds, so one that has been made can seem unstable, most of all where that element is among its competing phases."], "caution": "The crystal's structure or ground state is in some doubt; see the notes after the results.", "structure": {"cell": {"a": 3.692, "c": 10.483}, "sites": [["Ac", "2a", 0, 0, 0], ["Fe", "2c", 0, 0.5, 0.25], ["Co", "2d", 0, 0.5, 0.75], ["B", "4e", 0, 0, 0.3198]], "relaxed_in": "r²SCAN", "starting_structure": "a calculated one from the Alexandria database"}, "values": {"filled_shells": {"Ac 6d": {"electrons_per_atom": 2.1, "centre_eV": -3.17, "lower_mark_eV": -8.9, "upper_mark_eV": -0.4}, "Ac 5f": {"electrons_per_atom": 0.4, "centre_eV": -3.4, "lower_mark_eV": -7.5, "upper_mark_eV": -0.5}, "Fe 3d": {"electrons_per_atom": 6.9, "centre_eV": -1.96, "lower_mark_eV": -4.4, "upper_mark_eV": -0.4}, "Co 3d": {"electrons_per_atom": 7.8, "centre_eV": -2.11, "lower_mark_eV": -4.2, "upper_mark_eV": -0.6}, "B 2p": {"electrons_per_atom": 2.5, "centre_eV": -3.1, "lower_mark_eV": -6.0, "upper_mark_eV": -1.4}}, "states_at_the_fermi_level_per_eV_per_atom": 0.39, "mean_states_per_eV_per_atom_in_ranges_from_the_fermi_level": {"−1.5 to 0 eV": 1.04, "−0.3 to 0 eV": 0.81, "0 to 0.3 eV": 0.32, "0 to 1.5 eV": 0.51}, "shares_at_the_fermi_level_percent": {"Fe 3d": 39, "Co 3d": 24, "Ac 6d": 20, "B 2p": 11, "Ac 5f": 3, "the rest": 4}, "states_at_the_fermi_level_per_eV_per_atom_of_its_element": {"Ac 6d": 0.38, "Ac 5f": 0.053, "Fe 3d": 0.75, "Co 3d": 0.46, "B 2p": 0.11}}, "ground_state": {"method": "r²SCAN", "program": "our DFT code", "energy_above_hull_meV_per_atom": 121, "magnetic_order": "ferrimagnetic", "kind_of_order_is_decided_in_this_method": false}, "notes_on_the_results": {"notes": ["Within 1.5 eV of the Fermi level the density of states, per eV and atom and averaged over about 0.1 eV, is highest (1.66) at −1.20 eV. It stays above half of that from −1.53 to −0.93 eV, which reaches beyond those 1.5 eV. Within 1.5 eV of the Fermi level it is lowest (0.32) at +0.10 eV.", "The remaining notes are on the crystal's structure and ground state.", "The magnetic order is undecided, since the lowest states are too close to rank with confidence. DFT often gives a metal weak moments that the real one lacks, so this one's may not be real."]}, "run_times": {"this_property": ["Our DFT code, r²SCAN single point with density of states (5 atoms, 10×10×10 k-mesh, 19×19×19 k-mesh for the density of states, spin-polarised): 3.2 min on 16 vCPUs (Intel Xeon)."]}}